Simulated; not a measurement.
{"formula": "KNa2FeO3", "space_group": "Pnma", "property": "band gap and magnetic moments under pressure", "method": {"name": "r²SCAN+U (U = 2.5 eV on Fe), from cells of slightly less and more volume with the shape and atoms relaxed, at 0 K", "program": "dft", "known_error": "In our tests of r²SCAN on nine mostly stiff crystals without moments, the gap's dE/d ln V was on average 1.0 eV from the measured one and its dE/dP 7 meV per GPa, though a soft crystal's error per GPa can be many times that, and those tests say nothing of a magnet's slopes."}, "notes": ["The remaining notes are on the crystal's structure and ground state.", "In our tests on oxides, the gap in r²SCAN with a U missed measured ones by 0.5 eV on average, and was about as often too wide as too narrow.", "r²SCAN+U can choose the wrong magnetic order, or give one to a crystal that really has none."], "caution": "Some of these results are doubtful; see the notes after them.", "values": {"gap_slope_with_pressure_meV_per_GPa": null, "gap_slope_with_log_volume_eV": null, "least_direct_gap_slope_with_log_volume_eV": -2.34, "log_moment_slope_with_log_volume": 0.08, "hydrostatic_bulk_modulus_GPa": 60.3}, "structure": {"cell": {"a": 6.525, "b": 6.216, "c": 10.149}, "sites": [["K", "4c", 0.1616, 0.25, 0.4649], ["Na", "8d", 0.0104, 0.0088, 0.7691], ["Fe", "4c", 0.1691, 0.25, 0.0106], ["O", "4a", 0, 0, 0], ["O", "4c", 0.282, 0.25, 0.1785], ["O", "4c", 0.3361, 0.25, 0.8624]], "relaxed_in": "r²SCAN+U (U = 2.5 eV on Fe)", "starting_structure": "a measured one from the Crystallography Open Database"}, "ground_state": {"method": "r²SCAN+U", "program": "dft", "energy_above_hull_meV_per_atom": 0, "band_gap_eV": 3.17, "magnetic_order": "antiferromagnetic"}, "notes_on_the_results": {"notes": ["With 2% less and more volume (steps of 0.02 in ln V), and the shape and atoms relaxed, in the same magnetic order, the pressure changes by +1.27 and −1.15 GPa, which is a bulk modulus of 60.3 GPa. Each 1% of volume changes a by 0.31%, b by 0.27% and c by 0.42%.", "The r²SCAN+U gap changes by +46 meV when squeezed and by −56 meV when stretched. Those make no single slope, as the top of the valence bands moves to another k-point when stretched. The squeezed side alone gives a dE/d ln V of −2.30 eV and the stretched side −2.80, and neither counts as a result.", "The least direct gap changes by +46 meV when squeezed and by −48 meV when stretched, so its dE/d ln V is −2.34 eV and its dE/dP is 38.8 meV per GPa.", "The integral of the spin density's size, which is 0.67 μB per atom, changes by −0.16% when squeezed and by +0.15% when stretched, so d ln m/d ln V is 0.08."]}, "run_times": {"this_property": ["r²SCAN+U relaxation in a fixed cell, 6 runs (28 atoms, 90 k-points, spin-polarised): from 50 s (2 steps) to 84 s (5 steps) on 16 vCPUs (AMD EPYC), summing to 6.5 min.", "r²SCAN+U single point with band energies, 3 runs (28 atoms, 90 k-points, spin-polarised): from 40 s (bands at 28 k-points) to 64 s (bands at 74 k-points) on 16 vCPUs (AMD EPYC), summing to 2.5 min.", "Together these used 2.4 vCPU-hours."]}}